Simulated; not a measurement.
{"formula": "CuAlSeS", "space_group": "I2_12_12_1", "property": "point defect", "of": {"defect": "Cu vacancy"}, "method": {"name": "DD-RSH-CAM supercell at one k-point, with the atoms held where r²SCAN left them after a search in PBEsol, and corrected for its size", "program": "VASP 6.6.1, with our DFT code for the band gap and the permittivities, and pydefect 0.10.1 for the correction"}, "notes": ["Charges from +1 to −1 were calculated, in a supercell of 48 atoms whose images lie 10.2 Å apart. There, at one mean-value k-point, away from Γ, VASP relaxed six defect structures with PBEsol, and then, with r²SCAN, the best at each charge that the defect held. A relaxation stops, often at its first step in the second functional, once it is predicted to gain under 4 meV more in the first or 8 meV in the second, and that gain is counted. One that runs out of steps may have up to 50 meV left. The size correction (after Kumagai and Oba) uses a static permittivity of 8.3 to 8.6 by axis.", "A shallow level's depth isn't the hybrid's own, since the model takes its mass and permittivity from the study in r²SCAN.", "The remaining notes are on the crystal's structure and ground state.", "r²SCAN puts Cu's and Ag's filled d levels too high, so such a compound's gap is typically 0.6 to 1.1 eV too narrow, and can close."], "caution": "Some of these results are doubtful; see the notes after them.", "structure": {"cell": {"a": 5.447, "b": 5.436, "c": 10.765}, "sites": [["Cu", "4c", 0, 0.25, 0.1395], ["Al", "4c", 0, 0.25, 0.6297], ["Se", "4b", 0.25, 0.4978, 0], ["S", "4a", 0.2614, 0, 0.25]], "relaxed_in": "r²SCAN", "starting_structure": "a calculated one from the Materials Project"}, "values": {"host_band_gap_eV": 3.35, "stable_charges": [0, -1], "transition_levels": [{"charges": "0/-1", "above_valence_band_eV": 0.15, "below_conduction_band_eV": 3.2, "kind": "shallow acceptor"}]}, "ground_state": {"method": "r²SCAN", "program": "our DFT code", "energy_above_hull_meV_per_atom": 9, "magnetic_order": "none"}, "notes_on_the_results": {"notes": ["VASP then ran DD-RSH-CAM on two of the defect's structures and on the perfect cell, with the atoms held. Those are the states that were stable in r²SCAN or might become so, and the hybrid hasn't tested any other charge. The valence-band top is the perfect cell's highest level, moved by r²SCAN's step from its k-point to the true top, and the gap of 3.4 eV is DD-RSH-CAM's by our DFT code. DD-RSH-CAM's share of exact exchange falls from 100% at short range to 16% at long range, which is the inverse of the crystal's electronic permittivity, and is half way between at 0.4 Å. In our tests DD-RSH-CAM gives Cu₂O its measured gap, but makes those of CuCl, CuBr and CuI 0.5 to 0.8 eV too wide.", "As the Fermi level rises through the gap, the defect's charge goes from 0 to −1. (0/−1) is shallow: no deeper state of its hole was found, and a hydrogen-like model with a calculated band mass of 0.79 free-electron masses binds it by roughly 0.15 eV. No positive state was found to be stable in the gap.", "Counting from the valence-band top, the study from r²SCAN's energies, in HSE06's gap of 2.6 eV, has (0/−1) shallow, about 0.15 eV from the valence-band top by a hydrogen-like model.", "At a charge of −1, its 2 nearest S (at first 2.30 Å away) move by under 0.05 Å on average, and its 2 nearest Se (at first 2.43 Å away) move about 0.1 Å inwards.", "In DD-RSH-CAM some of the charge is in a band at a charge of 0, so that state is left out.", "These further numbers aren't settled. A state at a charge of 0 isn't counted, since some of the charge is in a band. If it is counted, then by DD-RSH-CAM's own states, at 0 and −1, (0/−1) lies 0.36 eV above the valence-band top. The energy of so spread a hole depends on the cell. At its one k-point, the perfect crystal's highest filled level lies 0.11 eV below the valence-band top, and the hole gains up to 0.29 eV by exchange with itself."], "on_the_method": {"known_error": "This sort of defect wasn't checked systematically, but donors' levels deeper than 0.1 eV were 0.4 eV from measured ones on average, and anion vacancies' 0.2 eV."}}, "run_times": {"this_property": ["Our DFT code, r²SCAN DFPT permittivity and Born charges with their ground state (8 atoms, 96 k-points, further k-points of its own for the field's response): 18 s on 16 vCPUs (AMD EPYC).", "Our DFT code, RPA@r²SCAN dielectric matrix at one q-point with its ground state (8 atoms, 4 k-points, 665 empty bands, 150 eV screening cutoff): 11 s on 16 vCPUs (AMD EPYC).", "Our DFT code, DD-RSH-CAM single point (8 atoms, 75 k-points): 47 s on 16 vCPUs (AMD EPYC).", "Our DFT code, DD-RSH-CAM's screened stand-in single point with band energies (8 atoms, 75 k-points, bands at 3 k-points): 65 s on 16 vCPUs (AMD EPYC).", "Our DFT code, r²SCAN single point (8 atoms, 72 k-points): 6 s on 4 vCPUs (AMD EPYC 9R45).", "Our DFT code, HSE06 single point with band energies (8 atoms, 75 k-points, bands at 3 k-points): 55 s on 16 vCPUs (AMD EPYC).", "Our DFT code, r²SCAN single point with band energies (8 atoms, 128 k-points, bands at 4 k-points): 11 s on 4 vCPUs (AMD EPYC).", "Our DFT code, r²SCAN DFPT Γ-point phonons, permittivity and Born charges with their ground state (8 atoms, 96 k-points, further k-points of its own for the field's response): 32 s on 16 vCPUs (AMD EPYC).", "pydefect, finite-size charge corrections, 6 runs: 1 to 2 s each on 4 vCPUs, summing to 11 s.", "Its runs, timed or not, include those on the perfect crystal, and the semilocal search for the defect's structures."]}}